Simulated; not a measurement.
{"formula": "Li2CdUCl8", "space_group": "P2/m", "property": "refractive index and optical absorption", "method": {"name": "r²SCAN+U by independent particles, moved to HSE06's gap, without excitons, local fields, phonons or spin–orbit coupling", "program": "dft", "known_error": "We have no test on magnets, and in our tests on 54 other crystals with direct gaps over 1.2 eV, it missed the refractive index measured below the gap by 3% on average."}, "notes": ["In a magnet one shift for all transitions is crude, and those within an ion's own shell, which colour many such crystals, are missing. With uranium, spin–orbit coupling could lower the edge by anything from almost nothing to about 1.2 eV, and no value from this spectrum is corrected for that. If p, d or f levels of uranium form a band edge, spin–orbit coupling mixes them, which can brighten a weak or forbidden transition, though not one that parity forbids, and can shrink the spread between polarisations. r²SCAN+U misplaces the f levels of uranium, so the transitions from or to them are unreliable.", "Spin–orbit coupling, which is left out, splits a partly filled f shell, and may change the gap and this spectrum markedly.", "The onsets share the error of HSE06's gap. We have no test on such magnets, and in our tests on four magnetic dioxides of actinides HSE06 missed the measured gap by 0.3 eV on average.", "Coordinates of k are in the reciprocal axes of the conventional cell.", "The remaining notes are on the crystal's structure and ground state.", "The ground state's moments on uranium are the spins alone, without the orbital moments that spin–orbit coupling brings. The real moments on uranium, and their order, may be quite different, or they may vanish.", "In our tests on UO₂, CeO₂ and CeF₃, the gap in r²SCAN+U was about 1 to 3 eV too narrow (against the measured gaps in Chen and Kaltsoyannis, J. Phys. Chem. C 126, 11426, 2022; Lukens et al., Chemical Science, 2023; and Itoh et al., Journal of Luminescence, 2009).", "With spin–orbit coupling a gap in r²SCAN+U is usually too narrow, so it needn't be nearer the real one than the gap without.", "r²SCAN+U can choose the wrong magnetic order, or give one to a crystal that really has none."], "caution": "The crystal's structure or ground state is in some doubt; see the notes after the results.", "values": {"refractive_index_at_long_wavelengths": 1.78, "electronic_permittivity": 3.18, "refractive_index_at_589_nm": 1.82, "refractive_index_at_589_nm_by_polarisation": {"at 38° from a": 1.78, "along b": 1.82, "at 42° from c": 1.85}, "birefringence_at_long_wavelengths": 0.06, "birefringence_at_589_nm": 0.068, "abbe_number": 32, "onset_of_direct_absorption_at_1_per_μm_eV": 4.08, "onset_above_band_gap_eV": 0.93, "onset_of_direct_absorption_at_10_per_μm_eV": 5.12, "direct_absorption_at_589_nm_per_μm": 0, "efficiency_of_an_ideal_solar_cell_0.5_μm_thick_by_direct_absorption_percent": 0.5}, "structure": {"cell": {"a": 6.089, "b": 7.886, "c": 6.262, "beta": 94.04}, "sites": [["Li", "2i", 0, 0.2224, 0], ["Cd", "1g", 0.5, 0, 0.5], ["U", "1h", 0.5, 0.5, 0.5], ["Cl", "2m", 0.2242, 0, 0.1804], ["Cl", "2n", 0.2156, 0.5, 0.1703], ["Cl", "4o", 0.2711, 0.2566, 0.6767]], "relaxed_in": "r²SCAN+U (U = 1 eV on uranium)", "starting_structure": "a calculated one from the Alexandria database"}, "ground_state": {"method": "r²SCAN+U", "program": "dft", "energy_above_hull_meV_per_atom": 40, "magnetic_order": "ferromagnetic", "kind_of_order_is_decided_in_this_method": false}, "notes_on_the_results": {"notes": ["Every transition is moved up by 1.28 eV, which makes the least direct gap 3.16 eV, as in HSE06. That is also its band gap, to within 0.02 eV.", "The transition across r²SCAN+U's least direct gap, at the zone-boundary point k = (0, 0, 0.5), is forbidden or nearly so: its Kane energy 2|p|²/m is under 0.01 eV. The first transition at that point whose mean Kane energy is 1 eV or more lies 3.05 eV higher.", "Direct absorption that is under 1 per μm, but can still matter in a thick piece, begins at the least direct gap of 3.16 eV.", "Some polarisation reaches 1 per μm at 3.31 eV, and each has done so by 4.09 eV. But they don't all reach it at once until 4.44 eV.", "Up to 10 eV, the mean ε₂, smoothed by 0.1 eV, has peaks of 1.5 at 5.9 eV and 3.1 at 8.0 eV.", "Sunlight (AM1.5G) offers 1.2 mA/cm² above the band gap of 3.15 eV, of which a film 500 nm thick on a mirror, with no reflection at its front, absorbs 0.2. With only the radiative loss of a perfect absorber with that gap, a film's efficiency would be 0.5%.", "The remaining notes are on the crystal's structure and ground state.", "The magnetic order is undecided, since the lowest states are too close to rank with confidence.", "The gap depends on the order: in r²SCAN+U and on the same k-points, another state, with opposed spins and no net moment, has a gap that is 0.08 eV wider."]}, "run_times": {"this_property": ["HSE06 single point with band energies, 2 runs (12 atoms, 36 k-points, bands at 8 k-points, spin-polarised): 13 to 18 min each on 16 vCPUs (Intel Xeon).", "PBEsol+U single point, 2 runs (12 atoms, 8 k-points, spin-polarised): 10 s to 1.8 min each on 4 vCPUs (Intel Xeon).", "PBEsol+U search for the lowest filling of the orbitals (12 atoms, 8 k-points, spin-polarised, light settings): 2.5 min on 4 vCPUs (Intel Xeon).", "r²SCAN+U single point with independent-particle optics, 2 runs (12 atoms, 128 k-points, spin-polarised): 49 s (1 k-point for the optics, 34 empty bands) and 7.0 min (67 empty bands, k·p interpolation between the k-points) on 16 vCPUs (Intel Xeon).", "Together these used 10 vCPU-hours."]}}